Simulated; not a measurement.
{"formula": "La5PtSb2", "space_group": "Pbam", "property": "plasma frequency and Fermi velocity", "method": {"name": "r²SCAN+rVV10", "program": "The DFT code and BoltzTraP2 26.3.1", "known_error": "In our tests on 28 metals, its plasma frequencies missed the measured ones by 13% in the median and were mostly too high, most of all in the magnets Fe and FeSn, at 1.7 and 2.6 times the measured."}, "notes": ["BoltzTraP2 interpolated the bands from 204 irreducible k-points. The sums over the Fermi surface are at 300 K, without spin–orbit coupling. The plasma frequency is Drude's, unscreened. All electrons are taken to have one mean free path λ, which isn't calculated. Correlations that make electrons heavier are left out."], "caution": "The crystal's structure or ground state is in some doubt; see the notes after the results.", "structure": {"cell": {"a": 8.366, "b": 12.817, "c": 4.713}, "sites": [["La", "2a", 0, 0, 0], ["La", "4g", 0.1408, 0.2943, 0], ["La", "4h", 0.1925, 0.5626, 0.5], ["Pt", "2c", 0, 0.5, 0], ["Sb", "4h", 0.078, 0.8265, 0.5]], "relaxed_in": "r²SCAN+rVV10", "starting_structure": "a calculated one from the Alexandria database"}, "values": {"plasma_frequency_eV": 1.7, "rms_fermi_velocity_1e5_m_per_s": 2.23, "resistivity_times_mean_free_path_1e-16_ohm_m2": 40.9, "lowest_plasma_frequency_eV": 1.32, "highest_plasma_frequency_eV": 2.02, "resistivity_times_mean_free_path_along_best_axis_1e-16_ohm_m2": 31.7, "resistivity_times_mean_free_path_along_worst_axis_1e-16_ohm_m2": 63.5}, "ground_state": {"method": "r²SCAN+rVV10", "program": "dft", "energy_above_hull_meV_per_atom": 6, "magnetic_order": "none"}, "notes_on_the_results": {"notes": ["The plasma frequency is 2.02 eV along c, 1.69 along a and 1.32 along b, with a root mean square of 1.70. On their own k-mesh, these sums have 0.70 states per eV and atom at the Fermi level.", "The resistivity times λ is 31.7 × 10⁻¹⁶ Ω m² along c, 38.4 along a and 63.5 along b, with a harmonic mean of 40.9.", "The remaining notes are on the crystal's structure and ground state.", "The crystal lies 6 meV per atom above another structure of this formula, one built by analogy with a form of La₅RuSb₂, in space group Pnma."]}, "run_times": {"this_property": ["r²SCAN+rVV10 single point with band energies, 5 runs (16 atoms, 135 k-points): from 25 s (bands at 36 k-points) to 83 s (bands at 320 k-points) on 16 vCPUs (AMD EPYC), summing to 4.4 min.", "BoltzTraP2, band interpolation and Boltzmann transport, 3 runs (16 atoms, 13 bands): from 3 s (204 irreducible k-points) to 4 s (90 irreducible k-points) on 4 vCPUs (AMD EPYC), summing to 11 s.", "Together these used 72 vCPU-minutes."]}}